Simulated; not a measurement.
{"formula": "La2CoIr3Si4", "space_group": "P-4m2", "property": "electric field gradients and quadrupole couplings", "method": {"name": "r²SCAN", "program": "dft", "known_error": "In our tests on 74 crystals, none a known magnet or with a U, 83 quadrupole couplings lay typically 10% from the measured ones, but small ones can be far off, and in four salts with nearly degenerate d orbitals Fe's Mössbauer splittings were mostly 1.6 to 3 times too large."}, "notes": ["Spin–orbit coupling is left out, which can move the gradients at and beside Ir. In our tests it moved some heavy elements' by next to nothing, and Bi's in Bi₂Se₃ by over half.", "The gradients are those of the magnetic state, whose order, uneven filling of the orbitals or slight distortion can give a site a gradient or an asymmetry that the structure's symmetry forbids. An NQR line leaves out the hyperfine field of that order, which would split it.", "The remaining notes are on the crystal's structure and ground state.", "r²SCAN can give a metal moments that are too large, or that the real one lacks, and can choose the wrong order."], "caution": "Some of these results are doubtful; see the notes after them.", "structure": {"cell": {"a": 4.127, "c": 10.213}, "sites": [["La", "2g", 0, 0.5, 0.2441], ["Co", "1a", 0, 0, 0], ["Ir", "1b", 0.5, 0.5, 0], ["Ir", "1c", 0.5, 0.5, 0.5], ["Ir", "1d", 0, 0, 0.5], ["Si", "2g", 0, 0.5, 0.622], ["Si", "2g", 0, 0.5, 0.8867]], "relaxed_in": "r²SCAN", "starting_structure": "a guess, made by putting other elements into another crystal's structure, and relaxing or resizing it with learned potentials"}, "values": {"sites": null}, "ground_state": {"method": "r²SCAN", "program": "dft", "energy_above_hull_meV_per_atom": 0, "magnetic_order": "antiferromagnetic"}, "notes_on_the_results": {"notes": ["The gradients are for atoms at rest. Vzz is the tensor's principal value of largest size, in 10²¹ V/m², and η its asymmetry. C_Q is the size of eQVzz/h, for ¹⁹¹Ir, which has spin 3/2 and Q = +816 mb (Stone, IAEA, INDC(NDS)-0833, 2021). A site's number counts its element's sites in the structure's order. None is given as a value, since a gradient at Ir didn't settle.", "At Ir1, Vzz = −1.91 along c and η = 0.08, so ¹⁹¹Ir has C_Q = 37.6 MHz and its NQR line at 18.8 MHz. A coarser mesh of k-points changes it by 10%.", "The gradient at Ir2 didn't settle, since its Vzz of about −1.39 changes by 0.38 on a coarser mesh of k-points.", "At Ir3, Vzz = −2.60 to −2.52 along c and η = 0, so ¹⁹¹Ir has C_Q = 49.6 to 51.3 MHz and its NQR line at 24.8 to 25.6 MHz.", "By Löwdin's projections, Ir1's d orbitals hold 8.10 electrons, and dxy + dx²−y² − (dxz + dyz)/2 − dz² is −0.11, with z along the axis of Vzz; Ir3's d orbitals hold 8.06 electrons, and dxy + dx²−y² − (dxz + dyz)/2 − dz² is −0.16, with z along the axis of Vzz. These counts move charge from anions to cations, so they compare only between sites with like neighbours, and to about 0.03 electron. A positive imbalance makes Vzz more positive, but uneven p orbitals, which aren't counted, often outweigh it.", "Vzz at other sites: La −7.53, Co −2.30, Si1 +1.44, Si2 +2.88.", "At another element's site that isn't called unsure, a coarser mesh of k-points may change the gradient by up to a quarter, or by 0.04 × 10²¹ V/m² where it is small."]}, "run_times": {"this_property": ["r²SCAN single point with electric field gradients, 2 runs (40 atoms, spin-polarised, 800 eV cutoff): 6.2 min (81 k-points) and 14 min (243 k-points) on 16 vCPUs (AMD EPYC).", "r²SCAN single point (40 atoms, 144 k-points, spin-polarised): 5.6 min on 16 vCPUs (AMD EPYC).", "Together these used 7.0 vCPU-hours."]}}